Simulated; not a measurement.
{"material": "Hf0.75Zr0.25O2 with Sr on 3.12% of the cation sites and compensating vacancies on 1.56% of the O sites, stress-free", "series": ["Fluorite oxides with 1 Sr on cation sites and 1 anion vacancy, in a cell of 32 formula units, stress-free: the host changes", "Hf0.75Zr0.25O2 with 1 X on cation sites and 1 anion vacancy, in a cell of 32 formula units, stress-free: the element X changes", "Hf0.75Zr0.25O2 with n Sr on cation sites and n anion vacancies, in a cell of 32 formula units, stress-free: the number n changes"], "method": "Plane-wave PAW DFT in our DFT code, with static nuclei, in a neutral periodic cell of 32 formula units, Hf23Zr8SrO63. Structures were searched with the learned potential PET-MAD, which also proposed the steps, and relaxed on r²SCAN+rVV10's forces at the k-point (¼, ¼, ¼). Values in r²SCAN, PBEsol and LDA are each relaxed again in that functional, on its own lattice, and HSE06's are single points on the r²SCAN+rVV10 structures. Energies, gaps and charges are taken on four k-points that include Γ, after a search for lower electronic states, which also tries spin in the main method, and in the others if the gap is narrow. A gap is between the last filled and the first empty level there, a defect's included. The smooth cutoff is centred at 570 eV, or 510 eV in HSE06. The cell's edges are free and its angles held. The polar phase's long axis is a, its polar and spacer layers alternate along b, and its polar axis is c. Space groups are those of the pure oxides. The starting state was tested for a plateau by relaxing its atoms further, towards 0.001 eV/Å, and then its cell if they moved, and any fall of over 0.5 meV per formula unit was kept. The reversed states and any minimum on a route weren't tested so. The cations are in one fixed quasi-random arrangement. Coordinations are Hoppe's effective ones, with their weighted bond lengths. The dopants' and vacancies' sites aren't searched again in the reversed state, so it can differ in energy. Uniform reversal is a climbing elastic band on which the rows of anions along c are held in step, as is the ions' net shift along a and b. The atoms are otherwise free. A barrier is its top over the starting state. That top wasn't tested for a second unstable direction, so a lower way may lie beside it. The polarisation is half the charge that a reversal moves along c, by Berry phases. Those phases, and the images' and the reversed state's energies, are at (¼, ¼, ¼). The steepest slope is the field along c at which the band's own path would run downhill throughout. Nothing is relaxed in a field, so it only estimates the intrinsic coercive field. Real films switch by nuclei and moving walls, at lower fields. The free path holds no atoms, and its barrier depends on the cell's size. It was searched with PET-MAD, on which its way between the saddles rests. The other methods have only the saddle that is highest in the main one.", "known_errors": ["The checks against measurements give mean differences, for r²SCAN+rVV10 unless another method is named. Our marks were set beforehand. A value's is in brackets, and changes between compositions or stresses have to be within 50% of their size, with 80% going the right way.", "The polarisation by the tetragonal route, against spontaneous ones inferred from Y-doped HfO2 films: 12% off on 3 values (mark 20%). This met our marks.", "That polarisation, against √3 times the remanent one of (111) HfO2 films with Ce, Y or Zr: 2.1 times as large on 5 values (mark 20%); the changes are 46% off; 2 of 2 go the right way. This missed our marks. A remanent value counts only the part of a film that is polar and switches.", "The steepest slope of a uniform reversal's energy against its polarisation, on the route where it's least, against the coercive fields along c of (111) HfO2 films with Ce, Y or Zr: 7.7 times as large on 5 values (mark 50%). This missed our marks. Films switch by nuclei and moving walls.", "Barriers have no measured values. Other dopants weren't checked, nor the effects of vacancies or strain.", "VASP's r²SCAN+rVV10 differs by 4% on 22 barriers (of 74 meV per formula unit on average).", "In undoped crystals, on 24 barriers (of 106 meV per formula unit on average), the differences from the RPA are 5% for r²SCAN+rVV10, 7% for r²SCAN, 5% for PBEsol, 9% for LDA and 12% for HSE06.", "The free path is searched twice, the second time harder, and the lower sound one is kept. ", "Our DFT code warns that the Berry phases' mesh is coarse, but 2×2×4 k-points changed 15 polarisations by 0.3% at most.", "Another quasi-random arrangement of the dopants changed 48 uniform barriers by 11% on average, and 37 meV per formula unit at most."], "starting_state": {"r²SCAN+rVV10": {"a_b_c_A": [5.253, 5.034, 5.076], "volume_per_cation_site_A3": 33.56, "by_element": {"Sr": {"coordination": 6.3, "bond_A": 2.436, "bader_charge_e": 1.59}, "Hf": {"coordination": 6.7, "bond_A": 2.131, "bader_charge_e": 2.73}, "Zr": {"coordination": 6.5, "bond_A": 2.136, "bader_charge_e": 2.68}, "O": {"coordination": 3.4, "bond_A": 2.133, "bader_charge_e": -1.36}}, "mean_anion_shifts_from_fluorite_A": {"tetragonal_along_a": 0.347, "polar_along_c": 0.282, "antipolar_along_c": 0.28}}, "gap_eV": {"r²SCAN+rVV10": 4.0, "HSE06": 5.12}}, "uniform_reversal": {"by the tetragonal structure": {"motion": "The threefold oxygens go back through their fluorite sites, and the same layers end polar.", "barrier_meV_per_formula_unit": {"r²SCAN+rVV10": 66.2, "r²SCAN": 65.2, "PBEsol": 60.8, "LDA": 58.2, "HSE06": 60.3}, "polarisation_uC_per_cm2": {"r²SCAN+rVV10": 49.1, "r²SCAN": 47.5, "PBEsol": 49.7, "LDA": 51.8}, "steepest_slope_as_a_field_there_and_back_MV_per_cm": {"r²SCAN+rVV10": [13.5, 10.3], "r²SCAN": [13.3, 9.7], "PBEsol": [13.1, 9.8], "LDA": [12.3, 9.8]}, "reversed_state's_energy_meV_per_formula_unit": {"r²SCAN+rVV10": 29.3, "r²SCAN": 27.4, "PBEsol": 25.6, "LDA": 26.9}, "r²SCAN+rVV10": {"band": "It began as a straight one by the undistorted tetragonal structure, since a band by way of the relaxed tetragonal minimum was higher.", "anions'_mean_travel_against_the_cations_A": 0.534, "effective_charge_of_an_anion_over_that_travel_e": -1.96, "images": {"charge_switched_uC_per_cm2": [0.0, 6.3, 12.8, 19.8, 27.8, 37.5, 48.1, 59.7, 68.9, 78.0, 85.3, 91.9, 98.2], "energy_meV_per_formula_unit": [0.0, 7.0, 23.6, 42.5, 56.4, 60.9, 60.3, 63.7, 66.1, 61.9, 49.4, 35.6, 29.3], "largest_force_left_eV_per_A": 0.03}}, "top": {"r²SCAN+rVV10": {"a_b_c_A": [5.211, 5.076, 5.081], "volume_per_cation_site_A3": 33.6, "by_element": {"Sr": {"coordination": 6.8, "bond_A": 2.407, "bader_charge_e": 1.58}, "Hf": {"coordination": 6.4, "bond_A": 2.129, "bader_charge_e": 2.73}, "Zr": {"coordination": 6.3, "bond_A": 2.131, "bader_charge_e": 2.69}, "O": {"coordination": 3.2, "bond_A": 2.134, "bader_charge_e": -1.36}}, "mean_anion_shifts_from_fluorite_A": {"tetragonal_along_a": 0.282, "polar_along_c": -0.086, "antipolar_along_c": -0.066}}, "gap_eV": {"r²SCAN+rVV10": 4.21, "HSE06": 5.35}}}, "with the layers changing roles": {"motion": "The spacer layers turn polar as the polar ones turn into spacers. Halfway is the Pbcn structure, or the tetragonal one where the antipolar shift vanishes.", "barrier_meV_per_formula_unit": {"r²SCAN+rVV10": 98.7, "r²SCAN": 71.9, "PBEsol": 96.0, "HSE06": 59.4}, "HSE06_along_the_band": {"about": "The r²SCAN+rVV10 top is image 8, where the start is 0. HSE06 was run on each inner image whose r²SCAN+rVV10 energy over the start is positive and exceeds 80% of HSE06's at that top, and its highest counts as its top. Its own path wasn't relaxed.", "energy_by_image_meV_per_formula_unit": {"2": 31.6, "3": 47.0, "4": 48.2, "5": 42.8, "6": 33.8, "7": 39.1, "8": 55.3, "9": 59.4, "10": 46.6}}, "another_way": "In r²SCAN+rVV10 this band keeps an antipolar shift halfway, as the Pbcn structure does. A second band to the same state, begun by the tetragonal structure, has a barrier of 67.9 meV per formula unit. So this route's other values aren't for the lowest way to that state.", "polarisation_uC_per_cm2": {"r²SCAN+rVV10": 49.0, "r²SCAN": 47.1, "PBEsol": 49.4, "LDA": 51.9}, "steepest_slope_as_a_field_there_and_back_MV_per_cm": {"r²SCAN+rVV10": [16.7, 15.0], "r²SCAN": [13.0, 12.1], "PBEsol": [16.1, 14.4]}, "reversed_state's_energy_meV_per_formula_unit": {"r²SCAN+rVV10": 21.8, "r²SCAN": 19.5, "PBEsol": 20.8, "LDA": 23.4}, "no_field": "In LDA the band takes another way, or is too irregular for one.", "antipolar_shift_near_halfway_A": {"r²SCAN+rVV10": 0.35, "r²SCAN": 0.36, "PBEsol": 0.35, "LDA": 0.03}, "r²SCAN+rVV10": {"anions'_mean_travel_against_the_cations_A": 0.534, "effective_charge_of_an_anion_over_that_travel_e": -1.95, "images": {"charge_switched_uC_per_cm2": [0.0, 9.8, 20.2, 30.1, 38.4, 44.1, 45.9, 52.2, 59.2, 67.9, 77.7, 88.2, 97.9], "energy_meV_per_formula_unit": [0.0, 15.0, 50.2, 78.1, 90.9, 93.8, 94.8, 94.6, 98.8, 92.0, 67.9, 35.9, 21.8], "largest_force_left_eV_per_A": 0.03}}, "top": {"r²SCAN+rVV10": {"a_b_c_A": [5.518, 5.027, 5.147], "volume_per_cation_site_A3": 35.69, "by_element": {"Sr": {"coordination": 6.1, "bond_A": 2.44, "bader_charge_e": 1.6}, "Hf": {"coordination": 5.7, "bond_A": 2.082, "bader_charge_e": 2.73}, "Zr": {"coordination": 5.5, "bond_A": 2.091, "bader_charge_e": 2.69}, "O": {"coordination": 2.9, "bond_A": 2.088, "bader_charge_e": -1.36}}, "mean_anion_shifts_from_fluorite_A": {"tetragonal_along_a": 0.475, "polar_along_c": -0.047, "antipolar_along_c": 0.311}}, "gap_eV": {"r²SCAN+rVV10": 4.09, "HSE06": 5.22}}}, "across the cation planes": {"motion": "The threefold oxygens go on through a plane of cations, by the Pbcm structure. That moves charge the opposite way to the other two routes.", "barrier_meV_per_formula_unit": {"r²SCAN+rVV10": 152.0, "r²SCAN": 163.7, "PBEsol": 154.8, "LDA": 152.0, "HSE06": 181.7}, "polarisation_uC_per_cm2": {"r²SCAN+rVV10": 65.5, "r²SCAN": 66.6, "PBEsol": 65.3, "LDA": 65.1}, "steepest_slope_as_a_field_there_and_back_MV_per_cm": {"r²SCAN+rVV10": [17.4, 17.4], "r²SCAN": [18.1, 18.0], "PBEsol": [17.7, 17.7], "LDA": [18.2, 18.2]}, "reversed_state's_energy_meV_per_formula_unit": {"r²SCAN+rVV10": -1.6, "r²SCAN": -1.5, "PBEsol": -1.1, "LDA": -1.6}, "r²SCAN+rVV10": {"anions'_mean_travel_against_the_cations_A": 0.686, "effective_charge_of_an_anion_over_that_travel_e": -2.03, "images": {"charge_switched_uC_per_cm2": [0.0, 7.4, 17.4, 30.7, 46.9, 65.2, 83.8, 100.2, 113.5, 123.5, 130.9], "energy_meV_per_formula_unit": [0.0, 8.1, 37.8, 85.5, 131.4, 151.6, 130.8, 84.5, 36.7, 6.6, -1.6], "largest_force_left_eV_per_A": 0.04}}, "top": {"r²SCAN+rVV10": {"a_b_c_A": [5.285, 4.99, 4.979], "volume_per_cation_site_A3": 32.82, "by_element": {"Sr": {"coordination": 6.1, "bond_A": 2.454, "bader_charge_e": 1.59}, "Hf": {"coordination": 6.1, "bond_A": 2.111, "bader_charge_e": 2.71}, "Zr": {"coordination": 6.0, "bond_A": 2.124, "bader_charge_e": 2.67}, "O": {"coordination": 3.0, "bond_A": 2.104, "bader_charge_e": -1.35}}, "mean_anion_shifts_from_fluorite_A": {"tetragonal_along_a": 0.354, "polar_along_c": 0.612, "antipolar_along_c": 0.612}}, "gap_eV": {"r²SCAN+rVV10": 3.9, "HSE06": 4.98}}}}, "easiest_uniform_route": {"r²SCAN+rVV10": "by the tetragonal structure or with the layers changing roles (within 2 meV)", "note": "r²SCAN+rVV10 counts the second band with the layers changing roles. The other methods have only the first bands."}, "lowest_free_path_found": {"search": "PET-MAD relaxed 14 paths, towards 3 reversed states. The one that was kept, by its r²SCAN+rVV10 top, began as the route across the cation planes, taken by single rows of oxygen. It has 8 high summits in PET-MAD, of which r²SCAN+rVV10 refined 3. No path began from the second, lower band with the layers changing roles, which might have led to a lower one.", "barrier_meV_per_formula_unit": {"r²SCAN+rVV10": 51.6, "r²SCAN": 55.5, "PBEsol": 51.3, "LDA": 50.9, "HSE06": 62.5}, "PET-MAD": {"deepest_well_on_the_way_under_both_polar_states_meV_per_formula_unit": 12}, "r²SCAN+rVV10": {"barrier_eV_per_cell": 1.65, "barrier_over_the_lowest_uniform_one": 0.78, "rows_of_oxygen_at_the_top": {"under a fifth of the way": 0, "on their way": 3, "over four fifths of the way": 5}}, "top": {"r²SCAN+rVV10": {"a_b_c_A": [5.246, 5.007, 5.076], "volume_per_cation_site_A3": 33.33, "by_element": {"Sr": {"coordination": 6.2, "bond_A": 2.442, "bader_charge_e": 1.59}, "Hf": {"coordination": 6.6, "bond_A": 2.125, "bader_charge_e": 2.72}, "Zr": {"coordination": 6.5, "bond_A": 2.143, "bader_charge_e": 2.68}, "O": {"coordination": 3.3, "bond_A": 2.128, "bader_charge_e": -1.36}}, "mean_anion_shifts_from_fluorite_A": {"tetragonal_along_a": 0.32, "polar_along_c": 0.814, "antipolar_along_c": 0.81}}, "gap_eV": {"r²SCAN+rVV10": 4.19, "HSE06": 5.29}}}, "changes": {"from": "Hf0.75Zr0.25O2, stress-free", "the barrier to uniform reversal by the tetragonal structure, in meV per formula unit": {"r²SCAN+rVV10": -7.2, "r²SCAN": -7.3, "PBEsol": -8.3, "LDA": -9.1, "HSE06": -9.4, "methods_agree_on_the_sign": "yes"}, "the barrier to uniform reversal with the layers changing roles, in meV per formula unit": {"r²SCAN+rVV10": 4.1, "r²SCAN": 5.0, "PBEsol": 3.0, "HSE06": 6.5, "methods_agree_on_the_sign": "yes among these, but there is no value in LDA"}, "the barrier to uniform reversal across the cation planes, in meV per formula unit": {"r²SCAN+rVV10": -5.8, "r²SCAN": -7.9, "PBEsol": -6.5, "LDA": -5.1, "HSE06": -9.0, "methods_agree_on_the_sign": "yes"}, "the barrier on the lowest free path found, in meV per formula unit": {"r²SCAN+rVV10": -7.1, "r²SCAN": -7.8, "PBEsol": -6.8, "LDA": -6.8, "HSE06": -7.0, "methods_agree_on_the_sign": "yes"}, "the polarisation that reverses by the tetragonal structure, in μC/cm²": {"r²SCAN+rVV10": -4.7, "r²SCAN": -4.6, "PBEsol": -4.7, "LDA": -4.9, "methods_agree_on_the_sign": "yes"}, "the polarisation that reverses across the cation planes, in μC/cm²": {"r²SCAN+rVV10": -2.3, "r²SCAN": -2.3, "PBEsol": -2.0, "LDA": -2.0, "methods_agree_on_the_sign": "yes"}}, "r²SCAN+rVV10_structure_at_the_top_by_the_tetragonal_structure": {"cell_A": [[10.423, 0.0, 0.0], [0.0, 10.153, 0.0], [0.0, 0.0, 10.162]], "fractional_positions": {"Sr": "0.9949 0.9956 0.0158", "Hf": "0.0009 0.0016 0.5241; 0.0066 0.2498 0.7743; 0.9973 0.4940 0.5151; 0.0010 0.7494 0.2749; 0.2607 0.0112 0.7798; 0.2422 0.2486 0.0245; 0.2424 0.2508 0.5244; 0.2666 0.5080 0.7827; 0.2487 0.7574 0.5244; 0.4937 0.0086 0.0287; 0.5008 0.2465 0.2765; 0.5109 0.2560 0.7754; 0.4932 0.5075 0.0302; 0.4905 0.5043 0.5241; 0.5063 0.7479 0.2803; 0.5165 0.7510 0.7747; 0.7535 0.0015 0.2731; 0.7467 0.0172 0.7594; 0.7397 0.2418 0.0267; 0.7492 0.2541 0.5180; 0.7619 0.5082 0.7745; 0.7399 0.7419 0.0331; 0.7541 0.7544 0.5243", "Zr": "0.0003 0.2428 0.2683; 0.9976 0.5044 0.0251; 0.0222 0.7301 0.7605; 0.2486 0.0006 0.2706; 0.2533 0.5049 0.2763; 0.2445 0.7498 0.0302; 0.4894 0.0073 0.5249; 0.7535 0.4994 0.2743", "O": "0.1457 0.1267 0.1534; 0.0975 0.1279 0.4000; 0.1503 0.1111 0.6414; 0.1196 0.1340 0.8867; 0.0870 0.3616 0.1289; 0.1510 0.3748 0.3862; 0.0869 0.3559 0.6257; 0.1646 0.3729 0.8819; 0.1434 0.6133 0.1456; 0.1004 0.6276 0.3998; 0.1551 0.6176 0.6492; 0.1155 0.6194 0.8989; 0.1112 0.8569 0.1555; 0.1520 0.8798 0.3984; 0.0956 0.8596 0.6318; 0.1557 0.8670 0.8814; 0.3921 0.1399 0.1446; 0.3487 0.1312 0.3958; 0.3967 0.1416 0.6469; 0.3609 0.1389 0.8985; 0.3379 0.3949 0.1289; 0.4037 0.3835 0.3855; 0.3367 0.3940 0.6315; 0.4170 0.3958 0.8803; 0.3938 0.6393 0.1493; 0.3511 0.6317 0.3988; 0.4063 0.6406 0.6476; 0.3634 0.6404 0.8989; 0.3455 0.8961 0.1273; 0.4021 0.8801 0.3877; 0.3431 0.8925 0.6350; 0.4223 0.8941 0.8778; 0.6376 0.1107 0.1462; 0.5993 0.1169 0.3940; 0.6433 0.1354 0.6431; 0.6041 0.1207 0.8952; 0.5857 0.3571 0.1281; 0.6526 0.3619 0.3799; 0.5914 0.3781 0.6348; 0.6685 0.3647 0.8787; 0.6393 0.6116 0.1497; 0.6013 0.6176 0.3990; 0.6570 0.6346 0.6515; 0.6104 0.6213 0.9001; 0.5882 0.8579 0.1300; 0.6549 0.8633 0.3857; 0.6002 0.8833 0.6420; 0.6944 0.8711 0.8862; 0.8755 0.1402 0.1540; 0.8487 0.1216 0.4014; 0.8981 0.1322 0.6432; 0.8509 0.1384 0.8844; 0.8360 0.3909 0.1233; 0.8997 0.3765 0.3842; 0.8386 0.3889 0.6298; 0.9178 0.4026 0.8708; 0.8936 0.6291 0.1505; 0.8496 0.6250 0.4005; 0.9055 0.6241 0.6426; 0.8649 0.6563 0.8943; 0.8401 0.8727 0.1415; 0.9023 0.8783 0.3906; 0.8532 0.8822 0.6492"}}, "notes_on_the_results": {"doubts": ["In LDA the band with the layers changing roles settled on another way than in r²SCAN+rVV10, so its top (63.1 meV per formula unit) isn't counted as this route's barrier."]}, "run_times": ["tighter r²SCAN+rVV10 relaxations of the phases in our DFT code, 4 runs (95 atoms): 65 to 96 s each on 8 vCPUs (AMD EPYC 9755).", "one route's r²SCAN+rVV10 relaxations and elastic bands in our DFT code, with starts and steps from PET-MAD, 5 runs (95 atoms): 718 to 1,660 s each on 8 vCPUs (AMD EPYC 9755).", "a search for paths with PET-MAD, and its r²SCAN+rVV10 saddles in our DFT code, 2 runs (95 atoms): 1,068 to 1,718 s each on 16 vCPUs (Intel Xeon 6975P-C).", "r²SCAN+rVV10 single points in our DFT code, with a search for lower electronic states and Bader charges (95 atoms): 2,052 s on 8 vCPUs (AMD EPYC 9755).", "the phases, bands and saddle relaxed again in r²SCAN, in our DFT code, with steps from PET-MAD (95 atoms): 2,176 s on 8 vCPUs (AMD EPYC 9755).", "tighter r²SCAN relaxations of the phases in our DFT code (95 atoms): 334 s on 8 vCPUs (AMD EPYC 9755).", "r²SCAN single points in our DFT code, with a search for lower electronic states (95 atoms): 1,062 s on 8 vCPUs (AMD EPYC 9755).", "the phases, bands and saddle relaxed again in PBEsol, in our DFT code, with steps from PET-MAD (95 atoms): 1,727 s on 8 vCPUs (AMD EPYC 9755).", "tighter PBEsol relaxations of the phases in our DFT code (95 atoms): 193 s on 8 vCPUs (AMD EPYC 9755).", "PBEsol single points in our DFT code, with a search for lower electronic states (95 atoms): 207 s on 8 vCPUs (AMD EPYC 9755).", "the phases, bands and saddle relaxed again in LDA, in our DFT code, with steps from PET-MAD (95 atoms): 2,661 s on 8 vCPUs (AMD EPYC 9755).", "tighter LDA relaxations of the phases in our DFT code (95 atoms): 190 s on 8 vCPUs (AMD EPYC 9755).", "LDA single points in our DFT code, with a search for lower electronic states (95 atoms): 173 s on 8 vCPUs (AMD EPYC 9755).", "HSE06 single points in our DFT code, with a search for lower electronic states, 2 runs (95 atoms): 71 to 100 s each on one H100.", "r²SCAN+rVV10 single points in our DFT code, with a search for lower electronic states and Berry phases (95 atoms): 3,025 s on 8 vCPUs (AMD EPYC 9755).", "r²SCAN single points in our DFT code, with a search for lower electronic states and Berry phases (95 atoms): 2,256 s on 8 vCPUs (AMD EPYC 9755).", "PBEsol single points in our DFT code, with a search for lower electronic states and Berry phases (95 atoms): 680 s on 8 vCPUs (AMD EPYC 9755).", "LDA single points in our DFT code, with a search for lower electronic states and Berry phases (95 atoms): 652 s on 8 vCPUs (AMD EPYC 9755).", "r²SCAN+rVV10 single points in our DFT code, with a search for lower electronic states (95 atoms): 206 s on 8 vCPUs (AMD EPYC 9755)."]}